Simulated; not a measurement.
{"material": "Pt(111) on Ga₂O₃(01−12) (corundum structure)", "family": "metal films on oxides and halides", "design": {"metal": "Pt(111)", "substrate": "alpha-Ga2O3(01-12)"}, "interface": "Pt(111) on Ga₂O₃(01−12) (corundum structure)", "metal_structure": "fcc", "model": "A clean film on a clean face, at 0 K. It is strained to a common cell with at least six of its atoms to a layer, and never to a smaller one or a multiple of that, even where the two lattices match, so it usually meets the face at many different sites. The work of adhesion is the work to part them, or twice the metal's surface energy if that is less. The contact angle follows from it by the Young–Dupré equation.", "method": "r²SCAN+rVV10 with PAW at 450 eV, in the DFT code. The learned potential PET-MAD searched for the face's reconstruction and the film's placing, and DFT relaxed the lowest that it found, with the ceramic's lower half held and the film's outer layers rigid. There is no dipole correction. Each material's crystal and surface energy, and an insulator's band edges, were calculated once beforehand, and aren't among this design's timed runs.", "check_against_measurements": {"summary": "The work of adhesion was compared with published wetting, mostly read at second hand (Harding 1970, Ogino 1973, Li 1992, Gladkikh 2015, and others). Nearly all is of liquid drops, whose works were divided by 0.78, the median ratio of the liquids' measured tensions to the calculated surface energies. On 46 pairs, changes were 0.73 J/m² off, against 0.84 for predicting none, but changes of substrate alone were no better than predicting none, and Fe, Co and Ni on silica came out about 1 J/m² too low. So the least change is supported only for a change of metal. A single contact angle, fitted to all pairs, does better, at 0.60. Pairs that reacted in the laboratory were left out, though some are allowed here, such as Ti on MgO. The angle was not scored, and the height and the barrier are unchecked. Three pairs that were found later, on Y₂O₃ and BaTiO₃, were missed by 0.4 to 0.6 J/m², and leave those figures nearly as they are. Only 16 of the listed crystals were compared, so the rest are unchecked, as are films of Sb, Bi and compounds.", "properties": {"work of adhesion": {"bar": "missed, with an error in a change of 0.73 J/m² where at most 0.45 was allowed, and 73% of signs right where 80% were needed", "least_change_taken_as_resolved": "0.8 J/m²"}}, "failed": {"a work of adhesion's change between two substrates": "an error in a change of 0.68 J/m², against a bar of 0.45 and 0.60 for predicting no change"}}, "known_limit": "The work to part is the strained film's, while the metal's surface energy is the unstrained one. The contact angle, the cap on the work of adhesion and any interface energy therefore mix the two, and may be biased where the strain changes the film's area by over 5%, as it does in this cell. The size of that bias wasn't calculated.", "work_of_adhesion_J_per_m2": 1.62, "work_to_part_J_per_m2": 1.62, "work_to_part_before_sides_relax_J_per_m2": 2.32, "work_to_part_by_PET_MAD_J_per_m2": 1.15, "given_back_as_sides_relax_J_per_m2": {"film": 0.15, "ceramic": 0.54}, "contact_angle_degrees": 103, "metal_surface_energy_J_per_m2": 2.1, "ceramic_surface_energy_mean_of_both_faces_J_per_m2": 1.77, "first_layer_above_highest_ceramic_atom_angstrom": 2.02, "first_layer_to_nearest_ceramic_atom": {"Pt–O": {"least_angstrom": 2.13, "mean_angstrom": 2.57, "film_atoms": 15, "film_atoms_near_the_least": 8, "near_means_within_angstrom": 0.35}, "Pt–Ga": {"least_angstrom": 2.49, "mean_angstrom": 2.79, "film_atoms": 15, "film_atoms_near_the_least": 8, "near_means_within_angstrom": 0.35}}, "in_the_top_angstrom_of_a_cell_of_the_bare_face": "4 O and 2 Ga", "area_angstrom2": 105.7, "film_principal_strains": [0.0672, -0.0108], "angle_as_laid_between_film_shortest_in_plane_bond_and_face_shortest_repeat_degrees": 14.9, "k_mesh": [3, 3, 1], "electron_barrier_with_HSE06_edges_eV": 1.77, "ceramic_HSE06_gap_on_its_mesh_eV": 4.76, "barrier_range_over_the_middle_atoms_eV": 0.22, "barrier_definition": "The bulk's HSE06 conduction edge, lined up on the electrostatic potential at the slab's middle atoms, less the slab's r²SCAN+rVV10 Fermi level. The range is the span of those atoms' line-ups. That span is between single sites of a thin, relaxed slab, and isn't the mean's error. In 173 test designs the innermost atoms alone moved the mean by at most about 0.25 eV.", "bulk_HSE06_and_r2SCAN_edges_seconds_on_16_CPUs": 32, "structure_relaxed_by_PET_MAD": {"cell_angstrom": [[9.949, 0.0, 0.0], [0.0, 10.622, 0.0], [0.0, 0.0, 29.218]], "elements": ["O", "O", "O", "O", "O", "O", "O", "O", "Ga", "Ga", "Ga", "Ga", "Ga", "Ga", "Ga", "Ga", "O", "O", "O", "O", "O", "O", "O", "O", "Ga", "Ga", "Ga", "Ga", "Ga", "Ga", "Ga", "Ga", "O", "O", "O", "O", "O", "O", "O", "O", "O", "O", "O", "O", "O", "O", "O", "O", "Ga", "Ga", "Ga", "Ga", "Ga", "Ga", "Ga", "Ga", "O", "O", "O", "O", "O", "O", "O", "O", "Ga", "Ga", "Ga", "Ga", "Ga", "Ga", "Ga", "Ga", "O", "O", "O", "O", "O", "O", "O", "O", "O", "O", "O", "O", "O", "O", "O", "O", "Ga", "Ga", "Ga", "Ga", "Ga", "Ga", "Ga", "Ga", "O", "O", "O", "O", "O", "O", "O", "O", "Ga", "Ga", "Ga", "Ga", "Ga", "Ga", "Ga", "Ga", "O", "O", "O", "O", "O", "O", "O", "O", "Pt", "Pt", "Pt", "Pt", "Pt", "Pt", "Pt", "Pt", "Pt", "Pt", "Pt", "Pt", "Pt", "Pt", "Pt", "Pt", "Pt", "Pt", "Pt", "Pt", "Pt", "Pt", "Pt", "Pt", "Pt", "Pt", "Pt", "Pt", "Pt", "Pt", "Pt", "Pt", "Pt", "Pt", "Pt", "Pt", "Pt", "Pt", "Pt", "Pt", "Pt", "Pt", "Pt", "Pt", "Pt", "Pt", "Pt", "Pt", "Pt", "Pt", "Pt", "Pt", "Pt", "Pt", "Pt", "Pt", "Pt", "Pt", "Pt", "Pt"], "positions_angstrom": [[1.745, 4.218, 5.5], [1.745, 9.529, 5.5], [6.72, 4.218, 5.5], [6.72, 9.529, 5.5], [0.738, 1.563, 5.5], [0.738, 6.874, 5.5], [5.713, 1.563, 5.5], [5.713, 6.874, 5.5], [2.321, 0.678, 5.912], [2.321, 5.989, 5.912], [7.296, 0.678, 5.912], [7.296, 5.989, 5.912], [0.163, 3.334, 5.912], [0.163, 8.645, 5.912], [5.137, 3.334, 5.912], [5.137, 8.645, 5.912], [4.01, 4.802, 6.48], [4.01, 10.113, 6.48], [8.984, 4.802, 6.48], [8.984, 10.113, 6.48], [3.449, 2.147, 6.481], [3.449, 7.458, 6.481], [8.423, 2.147, 6.481], [8.423, 7.458, 6.481], [2.523, 3.638, 7.292], [2.523, 8.949, 7.292], [7.498, 3.638, 7.292], [7.498, 8.949, 7.292], [9.91, 0.983, 7.292], [9.91, 6.294, 7.292], [4.936, 0.983, 7.292], [4.936, 6.294, 7.292], [1.711, 0.244, 7.727], [1.711, 5.555, 7.727], [6.685, 0.244, 7.727], [6.685, 5.555, 7.727], [0.774, 2.899, 7.727], [0.774, 8.21, 7.727], [5.748, 2.899, 7.727], [5.748, 8.21, 7.727], [4.207, 1.14, 9.079], [4.207, 6.451, 9.079], [9.182, 1.14, 9.079], [9.182, 6.451, 9.079], [3.253, 3.795, 9.079], [3.253, 9.106, 9.079], [8.228, 3.795, 9.079], [8.228, 9.106, 9.079], [0.002, 3.031, 9.455], [0.002, 8.342, 9.455], [4.977, 3.031, 9.455], [4.977, 8.342, 9.455], [2.483, 0.375, 9.455], [2.483, 5.686, 9.455], [7.458, 0.375, 9.455], [7.458, 5.686, 9.455], [1.51, 1.841, 10.206], [1.51, 7.152, 10.206], [6.485, 1.841, 10.206], [6.485, 7.152, 10.206], [0.977, 4.496, 10.206], [0.977, 9.807, 10.206], [5.951, 4.496, 10.206], [5.951, 9.807, 10.206], [-0.008, 0.648, 10.951], [0.01, 5.975, 10.961], [4.968, 0.646, 10.954], [4.981, 5.964, 10.955], [2.487, 3.308, 10.958], [2.482, 8.626, 10.97], [7.458, 3.306, 10.944], [7.458, 8.611, 10.955], [4.213, 2.535, 11.318], [4.214, 7.852, 11.325], [9.184, 2.542, 11.308], [9.188, 7.858, 11.33], [3.254, 5.193, 11.325], [3.239, 10.514, 11.329], [8.235, 5.198, 11.307], [8.213, 10.494, 11.316], [1.756, 3.462, 12.753], [1.732, 8.795, 12.755], [6.716, 3.428, 12.721], [6.699, 8.738, 12.747], [0.722, 0.815, 12.725], [0.752, 6.136, 12.748], [5.695, 0.775, 12.756], [5.754, 6.069, 12.721], [2.449, 0.077, 13.078], [2.49, 5.392, 13.064], [7.416, -0.015, 13.058], [7.503, 5.355, 13.057], [9.968, 2.701, 13.041], [9.949, 8.041, 13.088], [4.983, 2.672, 13.065], [4.966, 8.005, 13.09], [4.043, 4.11, 13.904], [3.966, 9.481, 13.887], [8.985, 4.154, 13.839], [8.902, 9.45, 13.907], [3.459, 1.528, 13.9], [3.5, 6.821, 13.85], [8.382, 1.435, 13.85], [8.478, 6.792, 13.893], [2.44, 3.025, 14.637], [2.529, 8.337, 14.648], [7.491, 2.976, 14.54], [7.456, 8.239, 14.694], [-0.096, 0.372, 14.657], [0.04, 5.665, 14.637], [4.936, 0.347, 14.668], [5.028, 5.586, 14.554], [1.84, 4.939, 14.902], [1.65, 10.249, 14.928], [6.754, 4.764, 14.921], [6.537, 9.964, 15.009], [0.609, 2.243, 14.914], [0.802, 7.561, 14.946], [5.855, 2.097, 14.994], [5.749, 7.359, 14.927], [4.758, 3.784, 17.116], [2.264, 2.843, 17.137], [9.545, 2.661, 16.846], [6.82, 1.864, 17.0], [5.302, 6.729, 16.958], [2.704, 5.573, 16.872], [-0.022, 5.376, 17.115], [7.328, 4.698, 16.979], [6.245, 9.701, 17.078], [3.425, 8.621, 17.003], [0.687, 8.005, 17.01], [7.989, 7.532, 17.078], [4.187, 0.874, 17.058], [1.658, 10.652, 16.994], [8.911, 10.404, 17.008], [6.292, 3.376, 19.305], [3.682, 2.576, 19.341], [0.992, 1.791, 19.248], [8.276, 1.301, 19.167], [6.924, 6.188, 19.278], [4.251, 5.546, 19.13], [1.626, 4.657, 19.266], [8.908, 3.992, 19.176], [7.661, 9.078, 19.296], [5.014, 8.333, 19.248], [2.32, 7.503, 19.236], [9.583, 6.886, 19.319], [5.669, 11.134, 19.312], [3.015, 10.348, 19.286], [0.376, 9.639, 19.236], [7.852, 2.818, 21.451], [5.199, 2.11, 21.451], [2.546, 1.402, 21.451], [-0.107, 0.694, 21.451], [8.516, 5.65, 21.451], [5.862, 4.942, 21.451], [3.209, 4.234, 21.451], [0.556, 3.526, 21.451], [9.179, 8.483, 21.451], [6.526, 7.775, 21.451], [3.873, 7.067, 21.451], [1.22, 6.359, 21.451], [7.189, 10.607, 21.451], [4.536, 9.899, 21.451], [1.883, 9.191, 21.451], [4.757, 3.762, 23.718], [2.104, 3.054, 23.718], [9.4, 2.346, 23.718], [6.747, 1.638, 23.718], [5.42, 6.595, 23.718], [2.767, 5.886, 23.718], [0.114, 5.178, 23.718], [7.41, 4.47, 23.718], [6.084, 9.427, 23.718], [3.43, 8.719, 23.718], [0.777, 8.011, 23.718], [8.073, 7.303, 23.718], [4.094, 0.93, 23.718], [1.441, 10.843, 23.718], [8.736, 10.135, 23.718]]}, "structure_relaxed_by_DFT": {"cell_angstrom": [[9.949, 0.0, 0.0], [0.0, 10.622, 0.0], [0.0, 0.0, 29.218]], "elements": ["O", "O", "O", "O", "O", "O", "O", "O", "Ga", "Ga", "Ga", "Ga", "Ga", "Ga", "Ga", "Ga", "O", "O", "O", "O", "O", "O", "O", "O", "Ga", "Ga", "Ga", "Ga", "Ga", "Ga", "Ga", "Ga", "O", "O", "O", "O", "O", "O", "O", "O", "O", "O", "O", "O", "O", "O", "O", "O", "Ga", "Ga", "Ga", "Ga", "Ga", "Ga", "Ga", "Ga", "O", "O", "O", "O", "O", "O", "O", "O", "Ga", "Ga", "Ga", "Ga", "Ga", "Ga", "Ga", "Ga", "O", "O", "O", "O", "O", "O", "O", "O", "O", "O", "O", "O", "O", "O", "O", "O", "Ga", "Ga", "Ga", "Ga", "Ga", "Ga", "Ga", "Ga", "O", "O", "O", "O", "O", "O", "O", "O", "Ga", "Ga", "Ga", "Ga", "Ga", "Ga", "Ga", "Ga", "O", "O", "O", "O", "O", "O", "O", "O", "Pt", "Pt", "Pt", "Pt", "Pt", "Pt", "Pt", "Pt", "Pt", "Pt", "Pt", "Pt", "Pt", "Pt", "Pt", "Pt", "Pt", "Pt", "Pt", "Pt", "Pt", "Pt", "Pt", "Pt", "Pt", "Pt", "Pt", "Pt", "Pt", "Pt", "Pt", "Pt", "Pt", "Pt", "Pt", "Pt", "Pt", "Pt", "Pt", "Pt", "Pt", "Pt", "Pt", "Pt", "Pt", "Pt", "Pt", "Pt", "Pt", "Pt", "Pt", "Pt", "Pt", "Pt", "Pt", "Pt", "Pt", "Pt", "Pt", "Pt"], "positions_angstrom": [[1.745, 4.218, 5.5], [1.745, 9.529, 5.5], [6.72, 4.218, 5.5], [6.72, 9.529, 5.5], [0.738, 1.563, 5.5], [0.738, 6.874, 5.5], [5.713, 1.563, 5.5], [5.713, 6.874, 5.5], [2.321, 0.678, 5.912], [2.321, 5.989, 5.912], [7.296, 0.678, 5.912], [7.296, 5.989, 5.912], [0.163, 3.334, 5.912], [0.163, 8.645, 5.912], [5.137, 3.334, 5.912], [5.137, 8.645, 5.912], [4.01, 4.802, 6.48], [4.01, 10.113, 6.48], [8.984, 4.802, 6.48], [8.984, 10.113, 6.48], [3.449, 2.147, 6.481], [3.449, 7.458, 6.481], [8.423, 2.147, 6.481], [8.423, 7.458, 6.481], [2.523, 3.638, 7.292], [2.523, 8.949, 7.292], [7.498, 3.638, 7.292], [7.498, 8.949, 7.292], [9.91, 0.983, 7.292], [9.91, 6.294, 7.292], [4.936, 0.983, 7.292], [4.936, 6.294, 7.292], [1.711, 0.244, 7.727], [1.711, 5.555, 7.727], [6.685, 0.244, 7.727], [6.685, 5.555, 7.727], [0.774, 2.899, 7.727], [0.774, 8.21, 7.727], [5.748, 2.899, 7.727], [5.748, 8.21, 7.727], [4.207, 1.14, 9.079], [4.207, 6.451, 9.079], [9.182, 1.14, 9.079], [9.182, 6.451, 9.079], [3.253, 3.795, 9.079], [3.253, 9.106, 9.079], [8.228, 3.795, 9.079], [8.228, 9.106, 9.079], [0.002, 3.031, 9.455], [0.002, 8.342, 9.455], [4.977, 3.031, 9.455], [4.977, 8.342, 9.455], [2.483, 0.375, 9.455], [2.483, 5.686, 9.455], [7.458, 0.375, 9.455], [7.458, 5.686, 9.455], [1.51, 1.841, 10.206], [1.51, 7.152, 10.206], [6.485, 1.841, 10.206], [6.485, 7.152, 10.206], [0.977, 4.496, 10.206], [0.977, 9.807, 10.206], [5.951, 4.496, 10.206], [5.951, 9.807, 10.206], [-0.011, 0.645, 10.953], [0.008, 5.974, 10.961], [4.969, 0.645, 10.955], [4.982, 5.965, 10.954], [2.486, 3.308, 10.959], [2.484, 8.627, 10.97], [7.458, 3.306, 10.946], [7.458, 8.614, 10.958], [4.214, 2.543, 11.301], [4.215, 7.856, 11.31], [9.183, 2.548, 11.293], [9.189, 7.863, 11.313], [3.255, 5.199, 11.311], [3.239, 10.521, 11.313], [8.231, 5.202, 11.293], [8.208, 10.501, 11.307], [1.757, 3.475, 12.733], [1.731, 8.804, 12.724], [6.714, 3.433, 12.705], [6.695, 8.743, 12.722], [0.726, 0.831, 12.7], [0.753, 6.14, 12.722], [5.696, 0.788, 12.736], [5.753, 6.076, 12.703], [2.442, 0.084, 13.07], [2.485, 5.404, 13.051], [7.408, -0.01, 13.064], [7.502, 5.363, 13.05], [9.975, 2.704, 13.028], [9.956, 8.051, 13.077], [4.988, 2.674, 13.05], [4.967, 8.014, 13.081], [4.046, 4.118, 13.881], [3.967, 9.492, 13.856], [8.989, 4.166, 13.808], [8.906, 9.464, 13.875], [3.46, 1.544, 13.866], [3.499, 6.832, 13.828], [8.39, 1.45, 13.825], [8.476, 6.806, 13.858], [2.447, 3.036, 14.626], [2.532, 8.356, 14.643], [7.507, 2.989, 14.534], [7.469, 8.251, 14.685], [-0.106, 0.38, 14.662], [0.036, 5.679, 14.628], [4.919, 0.36, 14.667], [5.025, 5.596, 14.538], [1.833, 4.947, 14.87], [1.642, 10.252, 14.875], [6.752, 4.774, 14.882], [6.539, 9.989, 14.945], [0.62, 2.253, 14.879], [0.809, 7.569, 14.885], [5.874, 2.1, 14.967], [5.754, 7.376, 14.891], [4.732, 3.83, 17.078], [2.256, 2.854, 17.105], [9.54, 2.739, 16.793], [6.806, 1.872, 16.956], [5.284, 6.754, 16.914], [2.658, 5.606, 16.848], [-0.08, 5.411, 17.096], [7.269, 4.736, 16.966], [6.208, 9.68, 17.027], [3.397, 8.633, 17.0], [0.678, 8.019, 16.96], [7.994, 7.561, 17.058], [4.166, 0.871, 17.047], [1.62, 10.695, 16.966], [8.887, 10.403, 16.988], [6.302, 3.359, 19.232], [3.704, 2.547, 19.271], [1.0, 1.762, 19.176], [8.301, 1.313, 19.098], [6.94, 6.176, 19.227], [4.268, 5.542, 19.095], [1.634, 4.636, 19.192], [8.924, 3.977, 19.141], [7.677, 9.098, 19.226], [5.039, 8.33, 19.189], [2.311, 7.46, 19.158], [9.587, 6.9, 19.261], [5.703, 11.131, 19.252], [3.024, 10.317, 19.235], [0.38, 9.633, 19.184], [7.871, 2.78, 21.362], [5.218, 2.072, 21.362], [2.565, 1.364, 21.362], [-0.088, 0.656, 21.362], [8.534, 5.613, 21.362], [5.881, 4.904, 21.362], [3.228, 4.196, 21.362], [0.575, 3.488, 21.362], [9.197, 8.445, 21.362], [6.544, 7.737, 21.362], [3.891, 7.029, 21.362], [1.238, 6.321, 21.362], [7.208, 10.57, 21.362], [4.555, 9.861, 21.362], [1.902, 9.153, 21.362], [4.776, 3.724, 23.629], [2.123, 3.016, 23.629], [9.418, 2.308, 23.629], [6.765, 1.6, 23.629], [5.439, 6.557, 23.629], [2.786, 5.849, 23.629], [0.133, 5.14, 23.629], [7.429, 4.432, 23.629], [6.102, 9.389, 23.629], [3.449, 8.681, 23.629], [0.796, 7.973, 23.629], [8.092, 7.265, 23.629], [4.112, 0.892, 23.629], [1.459, 10.806, 23.629], [8.755, 10.097, 23.629]]}, "run_times": ["search of a film's placings with PET-MAD (180 atoms): 169 s on 16 vCPUs (AMD EPYC).", "r²SCAN+rVV10 relaxation of a slab, 5 runs (60 to 180 atoms): 81 to 801 s each on 16 vCPUs (AMD EPYC, Intel Xeon).", "r²SCAN+rVV10 levels of a slab (180 atoms): 278 s on 16 vCPUs (AMD EPYC)."]}